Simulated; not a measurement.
{"formula": "Gd5Bi3", "space_group": "P6_3/mcm", "property": "Mössbauer parameters", "of": {"nucleus": "155Gd"}, "method": {"name": "r²SCAN+rVV10", "program": "dft", "known_error": "In our tests its isomer shifts missed 17 measured ones by 0.02 mm/s on average, of a range of 0.7."}, "notes": ["The parameters are for atoms at rest. Velocities are for the γ ray of 86.5 keV. The coupling is eQVzz, for the ground level's tabulated quadrupole moment Q of +1270 mb (Stone, IAEA, INDC(NDS)-0833, 2021). A site's number counts its element's sites in the structure's order.", "The isomer shift is against a source in SmPd₃, from the density at the nucleus by a straight line that is fitted to the measured shifts of 17 sites. Thirteen of those sites are in closely related silicides, and none is in an oxide. In our tests on three metals, Vzz was 0.4 to 1.6 times the measured one.", "Spin–orbit coupling is left out, which can move the gradients at and beside Gd and Bi. In our tests it moved some heavy elements' by next to nothing, and Bi's in Bi₂Se₃ by over half.", "The gradients are those of the magnetic state, whose order, uneven filling of the orbitals or slight distortion can give a site a gradient or an asymmetry that the structure's symmetry forbids.", "A range runs over a site's atoms, which the magnetic state makes differ.", "The remaining notes are on the crystal's structure and ground state.", "A non-collinear magnetic order, of which none was calculated, may be lower."], "caution": "The crystal's structure or ground state is in some doubt; see the notes after the results.", "structure": {"cell": {"a": 9.25, "c": 6.41}, "sites": [["Gd", "4d", "1/3", "2/3", 0], ["Gd", "6g", 0.2505, 0, 0.25], ["Bi", "6g", 0.6138, 0, 0.25]], "relaxed_in": "r²SCAN+rVV10", "starting_structure": "a calculated one from the Open Quantum Materials Database"}, "values": {"sites": {"Gd1": {"isomer_shift_mm_per_s": 0.48, "quadrupole_coupling_mm_per_s": 2.07, "Vzz_1e21_V_per_m2": 4.7, "asymmetry": 0.21, "Vzz_axis": "towards a neighbouring Gd"}, "Gd2": {"isomer_shift_mm_per_s": {"from": 0.5, "to": 0.53}, "quadrupole_coupling_mm_per_s": {"from": -3.71, "to": -2.76}, "Vzz_1e21_V_per_m2": {"from": -8.43, "to": -6.26}, "asymmetry": {"from": 0.01, "to": 0.26}, "Vzz_axis": "at right angles to c (towards a neighbouring Bi)"}}, "mean_isomer_shift_mm_per_s": 0.5}, "ground_state": {"method": "r²SCAN+rVV10", "program": "dft", "energy_above_hull_meV_per_atom": 0, "magnetic_order": "antiferromagnetic"}, "notes_on_the_results": {"notes": ["At Gd1, a coarser mesh of k-points changes the quadrupole coupling by 0.12 mm/s.", "No hyperfine field is given, since in our tests at Eu and Gd its contact part was 3 to 8 times the whole measured field.", "The remaining notes are on the crystal's structure and ground state.", "In its magnetic order, a distortion strains the crystal by up to 0.4% and shifts atoms by up to 0.09 Å, which is averaged out in the structure that is given.", "r²SCAN+rVV10 can choose the wrong magnetic order in a metal."]}, "run_times": {"this_property": ["r²SCAN+rVV10 single point with electric field gradients, 2 runs (32 atoms, spin-polarised): 6.2 min (60 k-points) and 17 min (120 k-points) on 16 vCPUs (AMD EPYC)."]}}